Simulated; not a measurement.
{"material": "amorphous SiO₂/largely crystalline HfO₂ with an oxide layer of 50% Lu and 50% Nb, at 3.6×10¹⁴ cations/cm²", "family": "thinner and thicker dipole layers between amorphous silica and largely crystalline hafnia", "design": {"dopant": "Lu", "codopant": "Nb", "share": 50, "cations": 4}, "added_cations_1e14_per_cm2": {"Lu": 1.81, "Nb": 1.81}, "method": "Learned potentials made this structure. NEP89 quenched the two films, and PET-MAD relaxed them, and then, with every mass set to 25 u, melted the middle of the stack at 5000 K, held it at 3200 K for 4.5 ps, cooled it to 1400 K in 9 ps and then to 100 K, and relaxed it. r²SCAN at 500 eV (PAW, Γ point, dipole correction) then relaxed it for up to 12 steps, towards 0.12 eV/Å. Atoms tagged 0 stayed where the potentials put them, and those tagged 2 moved as one body. The undoped stacks' and crystalline oxides' values were calculated beforehand in the DFT code, with the same PAW files. A threshold shift is the vacuum step of a blank, which is the same stack with a layer of HfO₂, less this stack's. The blank's layer has as many cations as this one. What HSE06 adds to the blank is taken from a blank with eight. No cell was tested for whether bonds still join the silica to the hafnia.", "check_against_measurements": "At this dose the method failed its check. With La, Al and Y, mean shifts from the blank were 0.165 V off, where predicting no shift gives 0.166, though the three came out in the measured order. From the stack with no layer, which wasn't the check's zero, they were 0.05 V off. The measured values were interpolated or scaled from other doses, and the other elements and quantities are unchecked at this one. No measured shift was compared for Lu. No measured shift was compared for Nb.", "limits": "There is no silicon channel, gate metal or fixed charge, and the layer was put at the interface by hand. The potentials have no explicit long-range electrostatics. PET-MAD's energies favour large dipoles more than r²SCAN's do, so it probably exaggerates differences between layers. The slab's free faces can set its gap. The melt's height is fixed by an assumed volume for each oxide, which the added thickness mostly repeats.", "note": "This is one small glass. Its step scatters from glass to glass by 0.6 to 1.2 V, depending on the layer, so only the mean of many is a prediction. A state's shares are as the DFT code divides it among the atoms, and another division would give other shares.", "zero_of_the_shifts": "The blank only adds HfO₂ to HfO₂, which should shift nothing, yet its vacuum step lies 0.21 ± 0.05 V from that of the stack with no layer, for an unknown cause. So the zero of these shifts is unsure by about that much, and those from the blank were mostly more negative than the measured ones. This layer's mean shift is negative from the blank and positive from the stack with no layer, so the calculation doesn't show which way it moves a threshold.", "threshold_shift_of_all_cells_V": {"mean": -0.045, "standard_error": 0.076, "cells": 127, "mean_from_the_stack_with_no_layer": 0.175}, "r2SCAN": {"vacuum_step_hafnia_less_silica_eV": -1.995, "slab_gap_eV": 2.737, "highest_filled_state_shares": {"Si": 0.03, "O": 0.93, "Hf": 0.0, "Nb": 0.01, "Lu": 0.04}, "lowest_empty_state_shares": {"Si": 0.0, "O": 0.36, "Hf": 0.64, "Nb": 0.0, "Lu": 0.0}, "threshold_shift_V": 0.131, "largest_force_left_eV_per_angstrom": 0.098, "dopants": {"Lu": {"effective_coordination_number": 5.01, "oxygen_bond_angstrom": 2.173, "share_of_its_oxygens_on_Si": 0.33, "share_of_its_oxygens_on_Hf": 0.75}, "Nb": {"effective_coordination_number": 4.93, "oxygen_bond_angstrom": 1.95, "share_of_its_oxygens_on_Si": 0.18, "share_of_its_oxygens_on_Hf": 0.73}}, "Si_O_Si_bridges": 44, "oxygens_on_one_Si": 8, "O_O_bonds": 0}, "structure_from_the_learned_potentials": {"cell_angstrom": [10.5, 10.5, 28.0], "elements": "Si O Si O O O O O O Si O O O O Si Si O Si O Si O O O O Si O Si Si O O Si O O Si Si Si O O O Si O Si O O O Si Si Si Si O O O O O O O O O O O Si Si O O Si O O Si O O O O Hf O O O O O O O O O O O Hf Hf Hf O Hf O O O O O Hf Hf O O Hf O Hf O O O Hf O O O O Hf Hf O O Hf O O O O Hf Hf O O Hf Hf O O Hf O O Hf O O O Hf Hf O O O Hf O Hf O Hf O O Nb O O Lu O O Lu O O Nb O", "tags": "111010101100101011100001100001100000100110101101111001101110001000011100111121222112111212221112212122221211222122212111211211122111122112212222111111111111", "positions_angstrom": [[4.104, 9.772, 11.67], [3.887, 0.828, 11.407], [0.742, 7.828, 13.2], [9.895, 1.526, 6.18], [7.392, 1.464, 15.843], [2.95, 8.216, 5.457], [4.435, 9.16, 15.843], [3.954, 6.67, 8.882], [2.575, 0.804, 17.186], [2.0, 10.219, 13.855], [7.539, 0.433, 5.411], [5.524, 9.154, 5.382], [1.227, 7.208, 11.789], [8.316, 4.594, 7.823], [6.749, 8.879, 10.709], [4.426, 3.384, 8.705], [7.81, 7.797, 17.52], [7.296, 4.256, 9.05], [3.244, 3.15, 12.583], [0.412, 2.685, 6.722], [1.203, 8.597, 7.369], [1.874, 0.763, 8.347], [1.94, 2.366, 6.306], [7.234, 5.534, 10.057], [8.023, 6.222, 11.268], [10.326, 4.081, 6.158], [7.068, 9.426, 5.853], [8.041, 10.284, 8.452], [0.317, 2.795, 8.351], [3.344, 9.519, 13.118], [2.361, 2.97, 13.942], [9.375, 7.399, 7.403], [2.1, 6.208, 6.952], [9.219, 7.242, 5.785], [4.06, 9.236, 6.112], [2.875, 1.327, 7.157], [9.823, 7.249, 13.755], [3.12, 4.274, 8.377], [8.546, 5.795, 5.46], [9.041, 2.34, 10.949], [5.68, 9.402, 11.81], [1.636, 7.568, 6.179], [7.755, 7.818, 11.373], [5.764, 4.244, 8.352], [7.866, 2.993, 9.947], [3.378, 2.34, 11.21], [8.265, 1.59, 6.288], [4.397, 8.196, 9.108], [0.452, 6.762, 10.465], [4.487, 3.056, 10.281], [7.577, 10.076, 9.979], [0.289, 7.352, 5.252], [3.415, 0.221, 6.113], [9.627, 6.016, 11.04], [3.588, 8.938, 10.343], [9.588, 9.929, 8.116], [8.477, 1.342, 12.137], [5.928, 8.106, 9.568], [9.777, 3.516, 11.708], [7.849, 1.303, 7.867], [10.303, 8.498, 8.166], [2.657, 5.803, 8.426], [1.426, 5.923, 9.497], [7.112, 9.356, 7.485], [8.732, 4.411, 6.279], [4.313, 8.902, 7.663], [8.168, 8.371, 5.251], [0.938, 1.711, 9.363], [1.953, 2.308, 10.459], [10.465, 8.093, 9.7], [4.19, 2.051, 7.803], [7.878, 3.098, 5.786], [6.507, 5.94, 14.4], [8.39, 5.607, 15.441], [0.827, 6.25, 18.949], [1.852, 9.595, 15.339], [0.871, 4.262, 22.748], [0.834, 0.486, 19.091], [4.373, 4.262, 22.748], [0.872, 9.511, 22.748], [9.624, 1.853, 20.739], [6.952, 7.862, 14.893], [2.013, 1.327, 13.916], [7.873, 9.51, 22.748], [8.843, 7.774, 15.481], [2.35, 2.143, 18.674], [6.166, 6.811, 18.436], [4.374, 9.51, 22.748], [2.787, 6.876, 18.572], [6.124, 9.828, 20.928], [6.121, 1.855, 20.739], [9.624, 9.827, 20.928], [3.376, 3.411, 15.169], [4.337, 0.944, 19.127], [3.418, 7.532, 15.173], [2.622, 8.36, 22.319], [4.37, 7.07, 22.686], [1.783, 7.196, 14.233], [9.624, 3.111, 22.321], [5.948, 0.052, 17.45], [4.373, 5.696, 21.218], [7.875, 4.261, 22.749], [7.875, 7.069, 22.689], [4.374, 1.821, 22.695], [9.64, 1.855, 18.558], [2.623, 4.58, 20.93], [10.234, 8.222, 17.034], [0.768, 9.474, 13.064], [9.624, 4.575, 20.926], [6.123, 3.11, 22.322], [9.624, 8.36, 22.32], [5.972, 4.087, 14.97], [0.873, 7.069, 22.692], [4.374, 0.448, 21.223], [2.617, 7.106, 20.735], [7.957, 5.878, 19.113], [0.874, 1.82, 22.694], [8.703, 2.977, 14.402], [9.48, 7.102, 18.646], [4.049, 9.905, 17.704], [2.625, 1.858, 20.74], [4.643, 6.536, 14.088], [6.332, 1.651, 18.562], [2.623, 3.112, 22.323], [0.668, 3.114, 18.637], [10.034, 0.915, 16.857], [7.541, 3.412, 16.063], [6.124, 4.578, 20.93], [6.124, 7.104, 20.736], [0.891, 10.031, 17.086], [5.761, 5.844, 16.728], [5.67, 3.09, 17.249], [7.97, 0.66, 19.158], [7.874, 0.446, 21.221], [0.873, 5.697, 21.219], [6.504, 0.569, 13.729], [8.069, 3.022, 18.011], [7.873, 1.819, 22.69], [0.875, 0.448, 21.222], [1.075, 3.878, 14.045], [7.875, 5.695, 21.219], [9.626, 7.103, 20.737], [6.123, 8.361, 22.318], [2.624, 9.832, 20.931], [2.298, 8.71, 17.957], [4.367, 4.325, 16.488], [8.683, 9.814, 14.835], [7.62, 5.58, 12.71], [9.744, 4.615, 13.446], [4.691, 8.191, 18.536], [3.302, 3.693, 17.861], [6.426, 9.888, 15.504], [10.082, 1.298, 10.166], [3.163, 6.168, 16.658], [8.211, 1.051, 13.996], [4.425, 5.774, 19.14]]}, "structure_after_r2SCAN": {"cell_angstrom": [10.5, 10.5, 28.0], "elements": "Si O Si O O O O O O Si O O O O Si Si O Si O Si O O O O Si O Si Si O O Si O O Si Si Si O O O Si O Si O O O Si Si Si Si O O O O O O O O O O O Si Si O O Si O O Si O O O O Hf O O O O O O O O O O O Hf Hf Hf O Hf O O O O O Hf Hf O O Hf O Hf O O O Hf O O O O Hf Hf O O Hf O O O O Hf Hf O O Hf Hf O O Hf O O Hf O O O Hf Hf O O O Hf O Hf O Hf O O Nb O O Lu O O Lu O O Nb O", "tags": "111010101100101011100001100001100000100110101101111001101110001000011100111121222112111212221112212122221211222122212111211211122111122112212222111111111111", "positions_angstrom": [[4.176, 9.752, 11.601], [3.972, 0.801, 11.308], [0.94, 7.645, 13.232], [9.895, 1.526, 6.18], [7.684, 1.236, 15.791], [2.95, 8.216, 5.457], [4.745, 8.88, 15.849], [3.954, 6.67, 8.882], [3.032, 0.415, 17.248], [2.169, 10.054, 13.883], [7.539, 0.433, 5.411], [5.524, 9.154, 5.382], [1.296, 7.12, 11.76], [8.316, 4.594, 7.823], [6.801, 8.82, 10.686], [4.426, 3.384, 8.705], [8.245, 7.44, 17.59], [7.305, 4.236, 9.056], [3.327, 3.008, 12.632], [0.412, 2.685, 6.722], [1.203, 8.597, 7.369], [1.874, 0.763, 8.347], [1.94, 2.366, 6.306], [7.235, 5.488, 10.095], [8.068, 6.16, 11.29], [10.326, 4.081, 6.158], [7.068, 9.426, 5.853], [8.041, 10.284, 8.452], [0.317, 2.795, 8.351], [3.461, 9.479, 13.043], [2.509, 2.785, 14.021], [9.375, 7.399, 7.403], [2.1, 6.208, 6.952], [9.219, 7.242, 5.785], [4.06, 9.236, 6.112], [2.875, 1.327, 7.157], [10.072, 6.998, 13.846], [3.12, 4.274, 8.377], [8.546, 5.795, 5.46], [9.111, 2.337, 10.944], [5.735, 9.361, 11.772], [1.636, 7.568, 6.179], [7.777, 7.757, 11.39], [5.764, 4.244, 8.352], [7.909, 2.981, 9.964], [3.425, 2.304, 11.197], [8.265, 1.59, 6.288], [4.437, 8.177, 9.087], [0.472, 6.745, 10.442], [4.502, 3.087, 10.288], [7.617, 10.038, 9.984], [0.289, 7.352, 5.252], [3.415, 0.221, 6.113], [9.654, 5.993, 10.988], [3.627, 8.919, 10.306], [9.588, 9.929, 8.116], [8.636, 1.293, 12.132], [5.972, 8.067, 9.536], [9.871, 3.503, 11.7], [7.849, 1.303, 7.867], [10.303, 8.498, 8.166], [2.657, 5.803, 8.426], [1.422, 5.895, 9.473], [7.112, 9.356, 7.485], [8.732, 4.411, 6.279], [4.313, 8.902, 7.663], [8.168, 8.371, 5.251], [0.967, 1.722, 9.358], [1.993, 2.306, 10.459], [10.503, 8.096, 9.701], [4.19, 2.051, 7.803], [7.878, 3.098, 5.786], [6.707, 5.736, 14.493], [8.632, 5.282, 15.448], [1.304, 5.875, 18.982], [2.182, 9.343, 15.339], [1.362, 3.891, 22.762], [1.284, 0.08, 19.113], [4.863, 3.891, 22.762], [1.363, 9.14, 22.763], [10.115, 1.482, 20.753], [7.22, 7.611, 15.041], [2.105, 1.159, 14.008], [8.363, 9.139, 22.762], [9.121, 7.618, 15.56], [2.821, 1.775, 18.703], [6.63, 6.46, 18.47], [4.864, 9.14, 22.762], [3.268, 6.484, 18.608], [6.614, 9.457, 20.943], [6.612, 1.484, 20.753], [10.114, 9.456, 20.942], [3.595, 3.134, 15.227], [4.828, 0.575, 19.147], [3.553, 7.31, 15.344], [3.112, 7.989, 22.333], [4.86, 6.7, 22.7], [2.066, 7.0, 14.168], [10.114, 2.74, 22.335], [6.399, -0.313, 17.427], [4.864, 5.325, 21.232], [8.365, 3.89, 22.763], [8.366, 6.698, 22.703], [4.865, 1.45, 22.71], [10.077, 1.524, 18.553], [3.113, 4.209, 20.944], [10.631, 7.918, 17.087], [0.893, 9.295, 13.18], [10.114, 4.204, 20.94], [6.614, 2.739, 22.336], [10.114, 7.989, 22.334], [6.21, 3.814, 14.992], [1.363, 6.698, 22.707], [4.865, 0.078, 21.237], [3.108, 6.735, 20.749], [8.431, 5.496, 19.131], [1.364, 1.449, 22.708], [8.98, 2.766, 14.401], [9.961, 6.7, 18.659], [4.513, 9.53, 17.748], [3.115, 1.487, 20.754], [4.851, 6.366, 14.286], [6.792, 1.299, 18.523], [3.113, 2.741, 22.337], [1.136, 2.732, 18.681], [10.474, 0.581, 16.866], [7.859, 3.212, 16.075], [6.615, 4.207, 20.944], [6.614, 6.733, 20.751], [1.309, 9.696, 17.146], [6.146, 5.513, 16.779], [6.075, 2.791, 17.29], [8.432, 0.324, 19.164], [8.365, 0.075, 21.235], [1.363, 5.326, 21.233], [6.801, 0.361, 13.657], [8.52, 2.672, 17.968], [8.364, 1.448, 22.705], [1.365, 0.077, 21.236], [1.246, 3.723, 14.168], [8.366, 5.324, 21.233], [10.117, 6.732, 20.751], [6.613, 7.99, 22.333], [3.115, 9.461, 20.945], [2.788, 8.234, 17.743], [4.71, 4.001, 16.491], [8.938, 9.554, 14.864], [7.74, 5.504, 12.746], [9.926, 4.5, 13.51], [5.13, 7.822, 18.613], [3.731, 3.328, 17.919], [6.665, 9.67, 15.39], [10.128, 1.28, 10.156], [3.52, 5.763, 16.702], [8.49, 0.869, 13.971], [4.9, 5.388, 19.161]]}, "run_times": ["melt and quench of 2 cells with the learned potential PET-MAD, 64 runs (156 atoms): 2,317 to 8,830 s each on 4 vCPUs (AMD EPYC, Intel Xeon).", "r²SCAN relaxation, 128 runs (156 atoms): 82 to 700 s each on 16 vCPUs (AMD EPYC, Intel Xeon).", "HSE06 single point, 4 runs (156 atoms): 394 to 645 s each on 16 vCPUs (AMD EPYC, Intel Xeon)."]}